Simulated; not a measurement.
{"formula": "Sc2Si2O7", "space_group": "C2/m", "property": "elastic stiffness", "method": {"name": "r²SCAN, from the stresses under strains of about 1% with the atoms relaxed, at 0 K", "program": "dft", "known_error": "In our tests of r²SCAN on semiconductors and insulators without moments, the bulk modulus was typically 6% from the measured one (167 crystals), and the shear modulus 4%, mostly too high (57)."}, "notes": ["The constants are the independent ones, in Voigt's notation, with x along a and y in the plane of a and b.", "The first three moduli are a polycrystal's, as Hill's means of Reuss's and Voigt's bounds, and they give the sound speeds and the Debye temperature. The hydrostatic bulk modulus is a single crystal's, in the limit of zero pressure. The minimum conductivity is Cahill's estimate of what vibrations alone would carry in the same solid fully disordered, at high temperature, and isn't the crystal's.", "An elastically stable crystal can still have unstable vibrations.", "The remaining notes are on the crystal's structure and ground state.", "The gap in r²SCAN is typically 20 to 30% too narrow, by our tests."], "values": {"bulk_modulus_GPa": 173, "shear_modulus_GPa": 78.3, "young_modulus_GPa": 204, "poisson_ratio": 0.3, "elastically_stable": true, "elastic_constants_GPa": {"C11": 317, "C12": 108, "C13": 127, "C22": 240, "C23": 141, "C33": 268, "C44": 102, "C55": 92.5, "C66": 65.6, "C15": -4.7, "C25": 32.8, "C35": 12.5, "C46": 15.0}, "density_g_per_cm3": 3.39, "hydrostatic_bulk_modulus_GPa": 171, "bulk_modulus_bounds_GPa": [171, 175], "shear_modulus_bounds_GPa": [74.8, 81.9], "universal_anisotropy_index": 0.5, "bulk_over_shear_modulus": 2.21, "young_moduli_along_x_y_z_GPa": [243, 150, 170], "linear_compressibilities_along_x_y_z_per_TPa": [1.59, 2.64, 1.63], "longitudinal_sound_speed_km_per_s": 9.05, "transverse_sound_speed_km_per_s": 4.81, "mean_sound_speed_km_per_s": 5.37, "debye_temperature_K": 709, "minimum_lattice_thermal_conductivity_W_per_m_K": 2.0}, "measured": ["The measured isotropic Young's modulus is 229 ± 14 GPa, at room temperature, by nanoindentation, on a polycrystal (Toher et al., arXiv:2303.02540, 2023).", "Crystals usually soften as they warm, so a modulus that is measured at room temperature tends to lie below the true one at 0 K.", "Measured: Young's modulus 229 GPa (beta (type C), ceramic, 300 K, nanoindentation).", "Measured: density 3.39 g/cm³.", "Measured: density 3.3 g/cm³ (thortveitite)."], "structure": {"cell": {"a": 6.514, "b": 8.499, "c": 4.688, "beta": 102.8}, "sites": [["Sc", "4g", 0, 0.3097, 0], ["Si", "4i", 0.224, 0, 0.408], ["O", "2c", 0, 0, 0.5], ["O", "4i", 0.3939, 0, 0.7205], ["O", "8j", 0.236, 0.1576, 0.2132]], "relaxed_in": "r²SCAN", "starting_structure": "a measured one from the Crystallography Open Database"}, "ground_state": {"method": "r²SCAN", "program": "dft", "energy_above_hull_meV_per_atom": 0, "magnetic_order": "none"}, "run_times": {"this_property": ["r²SCAN relaxation in a fixed cell for the elastic constants, 9 runs (11 atoms, 144 k-points): from 3 s (1 step) to 17 s (6 steps) on 16 vCPUs, summing to 1.7 min."]}}